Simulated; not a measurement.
{"formula": "MnN", "space_group": "P6_3/mmc", "property": "relaxed structure and formation energy", "method": {"name": "r²SCAN", "program": "dft", "known_error": "On magnetic metals in our tests, it missed measured formation enthalpies by 0.08 eV per atom and volumes by 2% on average. Its competing phases and elements may have used any of our builds. Put on one zero, their energies agreed within 0.13 meV per atom in nine of ten, but about one magnetic run in fifty ended in another state."}, "notes": ["The hull is built from a list of measured and predicted phases of these elements, in the same method. Most of those were relaxed by a learned potential and then loosely by DFT, which in a few left the potential's cell as it was.", "In our tests the cohesive energies of 22 transition metals missed by 0.4 eV per atom on average, and a compound carries its elements' errors in proportion.", "The states at the Fermi level are averaged over about 0.1 eV.", "The formation energy is relative to antiferromagnetic δ-Mn (lower in r²SCAN than its usual form) and N₂ molecules.", "r²SCAN can give a metal moments that are too large, or that the real one lacks, and can choose the wrong order.", "r²SCAN's large moments on Mn made several metals' volumes over 5% too large in our tests."], "values": {"formation_energy_eV_per_atom": -0.576, "energy_above_hull_meV_per_atom": 11, "cohesive_energy_eV_per_atom": 4.59, "band_gap_eV": 0.0, "states_at_fermi_level_per_eV_per_atom": 0.26, "unenhanced_sommerfeld_coefficient_mJ_per_K2_per_mol_of_atoms": 0.61, "density_g_per_cm3": 5.34, "volume_Å3_per_atom": 10.73, "magnetic_order": "antiferromagnetic", "kind_of_order_is_decided_in_this_method": true, "net_moment_μB_per_formula_unit": 0.0, "dimensions_of_bonding": 3, "is_polar": false, "nearest_neighbours_Å": {"Mn–N": 2.01}, "neighbours": {"Mn": "5 N (2 at 2.01 and 3 at 2.03 Å) and 6 Mn at 2.85 Å [MnN₅ trigonal bipyramid]", "N": "5 Mn (2 at 2.01 and 3 at 2.03 Å)"}, "lowest_mixture_of_other_formulas": [{"formula": "Mn3N2", "space_group": "I4/mmm", "share_of_atoms": 0.833, "formation_energy_eV_per_atom": -0.585, "structure_is_from": "the Materials Project"}, {"formula": "N2", "space_group": "Pa-3", "share_of_atoms": 0.167, "formation_energy_eV_per_atom": -0.016, "structure_is_from": "the Materials Project"}], "energy_above_that_mixture_meV_per_atom": -86}, "structure": {"cell": {"a": 3.511, "c": 4.021}, "sites": [["Mn", "2c", "1/3", "2/3", 0.25], ["N", "2d", "1/3", "2/3", 0.75]], "relaxed_in": "r²SCAN", "before_relaxation": {"source": "a calculated one from the Alexandria database", "space_group": "Fddd", "origin_choice": 2, "cell": {"a": 5.879, "b": 7.716, "c": 8.77}, "sites": [["Mn", "16g", 0.125, 0.125, 0.2633], ["N", "16f", 0.125, 0.3138, 0.125]]}}, "notes_on_the_results": {"notes": ["A learned potential took the first steps in at least one of the crystal's relaxations, and DFT finished the one that gave this structure. No distortion of lower symmetry was looked for, except any that an order of spins or orbitals brings, so the crystal may be unstable against one.", "The crystal's relaxation began in space group Fddd with 8 atoms in the primitive cell, and ended within 0.03 Å of the higher symmetry of space group P6_3/mmc.", "Through its 5 N, Mn shares edges with 6 Mn, and corners with 8 Mn (Mn–N–Mn 120 to 180°).", "The crystal lies 11 meV per atom above another structure of this formula, one from the Materials Project in space group Fm-3m. That structure has a formation energy of −0.587 eV per atom and 9.2 Å³ per atom, and is listed with 2 atoms in its primitive cell. On its own mesh of k-points, that structure's gap is zero in r²SCAN (a full calculation may find another magnetic order, and a gap that differs by about 1 eV). The Materials Project or the COD lists a sample in that space group.", "Its electrons could fill whole bands, but these overlap the next by at least 1.75 eV."]}, "run_times": {"relaxation_and_ground_state": ["The learned potential PET-OMat, first guess at the structure, which DFT may not use (8 atoms): 8 s on 4 vCPUs (AMD EPYC).", "r²SCAN single point, 16 runs (8 atoms): from 13 s (105 k-points, spin-polarised) to 33 s (8×8×8 k-mesh, spin-polarised, light settings) on 4 vCPUs (Intel Xeon), summing to 6.2 min.", "r²SCAN single point, 23 runs (spin-polarised): from 5 s (16 atoms, 72 k-points) to 29 s (8 atoms, 8×8×8 k-mesh, light settings) on 16 vCPUs, summing to 5.3 min.", "r²SCAN relaxation, 24 runs (spin-polarised): from 5 s (8 atoms, 160 k-points, 2 steps) to 82 s (16 atoms, 245 k-points, 13 steps) on 16 vCPUs, summing to 15 min.", "r²SCAN single point, 24 runs (spin-polarised): from 18 s (8 atoms, 120 k-points) to 4.7 min (4 atoms, 5,320 k-points) on 4 vCPUs (Intel Xeon), summing to 22 min.", "r²SCAN single point (16 atoms, 630 k-points, spin-polarised): 34 s on 16 vCPUs (Intel Xeon).", "r²SCAN relaxation, 5 runs (8 atoms, spin-polarised): from 93 s (432 k-points, 7 steps) to 3.1 min (539 k-points, 9 steps) on 4 vCPUs (Intel Xeon), summing to 12 min.", "r²SCAN relaxation, 3 runs (8 atoms, spin-polarised): from 68 s (1,056 k-points, 7 steps) to 2.6 min (1,260 k-points, 7 steps) on 16 vCPUs (Intel Xeon), summing to 6.0 min.", "r²SCAN single point with band energies, 2 runs (4 atoms, 5,320 k-points, bands at 1,233 k-points, spin-polarised): 3.0 to 4.2 min each on 4 vCPUs (Intel Xeon).", "Together these used 10 vCPU-hours."]}}